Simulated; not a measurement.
{"formula": "LaMnNi3Al", "space_group": "P-6m2", "property": "magnetic ground state among collinear orders", "method": {"name": "r²SCAN", "program": "dft", "known_error": "On metals of V to Ni other than oxides and halides in our tests, it told rightly whether a magnet has a net moment or is an antiferromagnet in 82 of 96, made strong magnets' net moments 14% too large on average, and gave moments to 13 of 22 that have no magnetic order. Its competing phases and elements may have used any of our builds. Put on one zero, their energies agreed within 0.13 meV per atom in nine of ten, but about one magnetic run in fifty ended in another state."}, "notes": ["The moments are spins alone, and a site's is that within a sphere whose radius is about 0.4 of its atom's shortest bond.", "Moments that are too large can reverse the polarisation's sign, as they do in iron.", "In our tests r²SCAN made most magnetic metals' net moments too large, a few by over half. A weak moment can be several times too large, and even a large one may not be real."], "caution": "Some of these results are doubtful; see the notes after them.", "structure": {"cell": {"a": 5.295, "c": 3.86}, "sites": [["La", "1a", 0, 0, 0], ["Mn", "1c", "1/3", "2/3", 0], ["Ni", "3k", 0.5009, 0.4991, 0.5], ["Al", "1e", "2/3", "1/3", 0]], "relaxed_in": "r²SCAN", "starting_structure": "a calculated one from the Materials Project"}, "values": {"magnetic_order": "ferromagnetic", "kind_of_order_is_decided_in_this_method": true, "net_moment_μB_per_formula_unit": 4.1, "magnetisation_T": 0.51, "site_moments_μB": {"La": -0.1, "Mn": 3.54, "Ni": 0.33, "Al": -0.04}, "spin_polarisation_at_fermi_level_percent": -16, "list_of_orders": [{"order": "parallel spins", "energy_meV_per_magnetic_atom": 0}, {"order": "spins opposed in none of the Mn–Mn pairs at 3.86 Å and 1/3 at 5.29 Å", "energy_meV_per_magnetic_atom": 22}, {"order": "spins opposed in none of the Mn–Mn pairs at 3.86 Å and 2/3 at 5.29 Å", "energy_meV_per_magnetic_atom": 39}, {"order": "spins opposed in all of the Mn–Mn pairs at 3.86 Å and none at 5.29 Å", "energy_meV_per_magnetic_atom": 154}]}, "ground_state": {"method": "r²SCAN", "program": "dft", "energy_above_hull_meV_per_atom": 58}, "notes_on_the_results": {"notes": ["By their coarse meshes of k-points, the list's energies can be several meV off.", "The polarisation is averaged over about 0.1 eV, and is negative since it favours the minority spin.", "This is the lowest state found from six collinear starts. The list's distances and energies, per Mn, are from rougher runs with fewer k-points, on the structure relaxed from parallel spins. With the two compared states relaxed and with the full k-points, the best other state of short period (spins opposed in none of the pairs at 3.86 Å and 2/3 at 5.29 Å) lies 37 meV per Mn higher. An order that turns over less often, as with two layers up and two down, or unevenly, as with one spin in four, lies closer to parallel spins, at +21 meV per Mn with the full k-points, but isn't counted as the best other state. The list leaves out further states, from +170 up."]}}